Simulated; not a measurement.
{"formula": "Na2CaZnBi2", "space_group": "Pmc2_1", "property": "Bader charges", "method": {"name": "r²SCAN+rVV10, with Bader's analysis of the density", "program": "our DFT code", "known_error": "In our tests on over 100 crystals, our DFT code's and VASP's mean charges of an element differed by 0.01 e in the median, and by about 0.3 e at most, in perchlorates, where our DFT code's match a calculation with all the electrons."}, "notes": ["Sites are numbered by element in the order of the structure's list, and are given only where an element's atoms differ by 0.05 e or more.", "A Bader charge is not an oxidation state: in a salt it's usually smaller, and in an alloy it also counts how the atoms share the space.", "Our own script averages the atoms' charges, and gives any maximum of the density on a bond between two like atoms of a non-metal or metalloid to those atoms.", "Electrons between the atoms, as in an electride, count as an atom's unless the density has a maximum there.", "The values leave out spin–orbit coupling."], "caution": "The crystal's structure or ground state is in some doubt; see the notes after the results.", "values": {"mean_charges_e": {"Na": 0.8, "Ca": 1.39, "Zn": 0.08, "Bi": -1.53}, "charges_of_unlike_sites_e": {"Bi1": -1.48, "Bi2": -1.59}, "mean_basin_volumes_Å3": {"Na": 11.0, "Ca": 15.5, "Zn": 20.9, "Bi": 53.2}}, "structure": {"cell": {"a": 4.666, "b": 9.007, "c": 7.843}, "sites": [["Na", "2a", 0, 0.1616, 0], ["Na", "2b", 0.5, 0.0792, 0.3207], ["Ca", "2a", 0, 0.4559, 0.3523], ["Zn", "2b", 0.5, 0.3228, 0.7029], ["Bi", "2a", 0, 0.1726, 0.6045], ["Bi", "2b", 0.5, 0.3773, 0.0729]], "relaxed_in": "r²SCAN+rVV10", "starting_structure": "a calculated one from the Alexandria database"}, "ground_state": {"method": "r²SCAN+rVV10", "program": "our DFT code", "energy_above_hull_meV_per_atom": 0, "magnetic_order": "none"}, "notes_on_the_results": {"notes": ["The remaining notes are on the crystal's structure and ground state.", "The ground state's bands, in r²SCAN+rVV10, touch or overlap only slightly, and that functional can close a real gap."]}, "run_times": {"this_property": ["Our DFT code, r²SCAN+rVV10 single point with Bader charges (12 atoms, 280 k-points): 14 s on 16 vCPUs (AMD EPYC)."]}}